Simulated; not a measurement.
{"reaction": "[Ga(H₂O)₆]³⁺ + C₃H₃NS ⇌ [Ga(C₃H₃NS)(H₂O)₅]³⁺ + H₂O", "what": "Binding of C₃H₃NS, to give Ga(III) with 1 × thiazole, at a net charge of +3", "ligand": {"name": "thiazole", "as_a_neutral_molecule": "C₃H₃NS", "SMILES_without_its_movable_protons,_and_with_its_donors_numbered": "c1c[n:1]cs1"}, "about": "An equilibrium in water at 25 °C and infinite dilution, of the sort that decides what wet etches, cleans and polishes dissolve and keep in solution. A complex here has one central atom, and is given in its lowest form found, with whatever number of bound waters that has. Ions and ligands are crossed to fill series, so many of these species would really precipitate, polymerise or react further, or form too slowly to be seen, and none of that is considered.", "series": ["Binding of C₃H₃NS, to give M(III) with 1 × thiazole, at a net charge of +3", "Binding of L, with a charge of 0, to give Ga(III) with 1 × L, at a net charge of +3", "Binding of C₃H₃NS, to give Ga(III) with n × thiazole, at a net charge of +3"], "method": {"solvent": "There are two models of the water, both inside a continuum. The fuller one gives each solute 12 explicit outer waters, beyond any that are bound to its centre. The other has no outer waters. The continuum has no hydrogen bonds, and hydrates small or highly charged ions too weakly, so without outer waters a reaction that neutralises charge is often too favourable by many powers of ten.", "structures": "The learned potential OrbMol-v2, with a cheap continuum and corrections from DFT, searched the number of bound waters, the donors, the protons' places, the shape and the conformation. The lowest forms were then relaxed in B3LYP-D4 by PySCF, in C-PCM water with SMD's radii, with def2-SVP on H to F, def2-TZVP on heavier atoms (less the main groups' f functions), and diffuse functions on N, chalcogens and halogens. They were ranked by their free energy in ωB97M-V, the main method, less 8 kJ/mol for each bound water, which is our estimate of its gain from outer waters. The lowest was given outer waters, as were any close second and any likely form with one or two more bound waters, which may last only among outer ones. The lowest of those was then taken, by that method and the potential's vibrations, or by DFT's own where those were in doubt. It's used in every method. The model with no outer waters uses the form from which that cluster was begun, which needn't be its own lowest. Except under its clusters, a species is described below as it is with no outer waters.", "outer_waters": "The learned potential searched about 250 arrangements of the outer waters on that form, and B3LYP-D4 relaxed the whole of the likeliest cluster in which the solute keeps its protons and ligands. Its vibrations are from one-sided differences of DFT's forces, less the potential's estimate of their anharmonic error. A solute X has the chemical potential of X(H₂O)₁₂, less that of (H₂O)₁₂ at a twelfth of the liquid's concentration. One minimum so stands for the liquid's many arrangements. Bound waters may come off as it relaxes, which leaves more than 12 outer ones, and those further ones are subtracted at water's own chemical potential. The solute's conformation isn't searched again among the waters, so it may keep an inner hydrogen bond that they would really open. A free ligand, or an ion with only water's ligands, usually has the mean of two or three independent searches. Any CCSD(T) value with outer waters is ωB97M-V's, plus what CCSD(T) changes in the reaction without them, in which each proton is for this counted as H₃O⁺ less H₂O. There is none if a species has another form among the waters.", "free_energies": "All methods share the terms for nuclear motion: a rigid rotor with B3LYP-D4's unscaled harmonic vibrations, from differences of its forces, with Grimme's free-rotor entropy for modes under about 100 cm⁻¹. Small imaginary wavenumbers, which waters' nearly free turns often give, count as real. The terms include the spin's multiplicity and the symmetry number, which for a complex and its clusters is that of its donors on the nearest ideal polyhedron, halved if it's chiral and its ligand isn't. A linear complex has the whole molecule's, if that is larger. Other forms, conformers and orbital degeneracy aren't counted. Solutes are at 1 mol/L, and water is the pure liquid.", "energies": "Final energies are single points by PySCF, in the def2-TZVPD basis with density fitting, in SMD's continuum of water at 25 °C, with SMD18's radii for Br and I and at least 2 Å for each metal. Elements past Kr have def2's scalar-relativistic core potentials, and there is no other relativity, no spin–orbit coupling and no counterpoise correction. The second continuum is C-PCM, with 1.2 times the van der Waals radii (1.32 Å for H, and at least 2.4 Å for metals) and no surface tensions. The values in a vacuum are on the same structures. There most ions with two or more negative charges don't bind their last electrons, which only the basis holds in. CCSD(T) is a composite estimate of its basis limit in a vacuum, with ωB97M-V's solvation energy added: Hartree–Fock in quadruple zeta, MP2's correlation extrapolated from triple and quadruple zeta (both by PySCF), and Psi4's DLPNO-CCSD(T) less its local MP2 in triple zeta, with its normal cut-offs, but for a tight one on pairs and looser ones on triples. The bases are jun-cc-pV(n+d)Z for H, B to F and Al to Cl, cc-pwCVnZ for the d block, and aug-cc-pwCVnZ less its highest diffuse shell for the heavier p block, with core potentials from Cu on. The d block's outer cores and the heavier p block's d shells are correlated, and other cores are frozen. On 14 small reactions of ours, the local approximation was 0.014 eV (0.6% of their mean size) from canonical CCSD(T) on average, and at most 0.04 eV (3%), and bound every complex a little too weakly.", "water": "With outer waters, a water molecule's chemical potential is the step from (H₂O)₁₂ to (H₂O)₁₃, by the means of about 16 searches of each. Without them, it's that of one molecule in the continuum, at 55.34 mol/L.", "properties": "Charges, spins and Wiberg's bond orders are of ωB97M-V's orbitals in SMD, in intrinsic atomic orbitals that are built on the free atoms' Hartree–Fock orbitals. The frontier levels are that calculation's too, where the lowest empty one is often a diffuse state, and the dipole is about the centre of mass.", "tests": "Of 464 species that were searched again with twice the starts, 13 came out over 14 kJ/mol lower with outer waters, which is 2.5 powers of ten in a constant, and 13 as much higher. The largest fall was 25 kJ/mol. Of 925 searches of outer waters on ions that had several, 1 ended over 25 kJ/mol above their middle one, or the lower of two. Such a stray is left out, but wouldn't be noticed in a complex with a ligand, which nearly always has only one. In 189 reactions with no outer waters, ωB97M-V/def2-QZVPPD was 2.9 kJ/mol from the main method on average (4.2% of their free energies' mean size). In 189 reactions with no outer waters, ωB97M-V by Psi4 was 0.9 kJ/mol from the main method on average (1.3% of their free energies' mean size).", "runs": "The runs below include those on rival forms, whose warnings needn't apply to the forms that are used."}, "results": [{"model": "with 12 outer waters", "equation": "[Ga(H₂O)₆]³⁺ + C₃H₃NS ⇌ [Ga(C₃H₃NS)(H₂O)₅]³⁺ + H₂O", "known_error": "Against 553 binding constants that were measured, or follow from measured constants, ωB97M-V's values with 12 outer waters were 2.5 powers of ten off on average (50% of their mean size), with a mean error of +1.8. The other methods' average misses were: PBE0-D3(BJ) 3.3, r²SCAN-D4 2.9, CCSD(T) 2.5 (on 131). Between like-charged cases that differ only in the ion or the ligand, the 2741 changes were off by 67% of their measured mean size, and 92% of the 1754 of a power of ten or more had the right sign. Within one oxidation state, the 2708 changes were off by 67% of their measured mean size, and 92% of the 1736 of a power of ten or more had the right sign. The check of ωB97M-V, whose marks were 2 powers of ten, 50% and 85%, was missed. For the 270 with a ligand that we class, like this one, as binding by one donor, the mean error was +0.3, with a standard deviation of 1.9. For the 7 with this ion, the mean error was +3.3, with a standard deviation of 3.2. Too few have this case's charges or this ligand to give an error for those.", "scatter": "Independent searches of one solute's outer waters scatter by about 6 kJ/mol, which here is a standard deviation of about 1.3 in the value.", "log₁₀ K of binding": {"ωB97M-V": 6.1, "PBE0-D3(BJ)": 6.5, "r²SCAN-D4": 5.6, "CCSD(T)": 6.0}, "agreement": "The 4 methods agree in sign, and span 0.9, or 15% of ωB97M-V's value. They share the structures and the model of the water, whose errors aren't in that spread."}, {"model": "with no outer waters", "equation": "[Ga(H₂O)₆]³⁺ + C₃H₃NS ⇌ [Ga(C₃H₃NS)(H₂O)₅]³⁺ + H₂O", "known_error": "Against 553 binding constants that were measured, or follow from measured constants, ωB97M-V's values with no outer waters were 9.3 powers of ten off on average (185% of their mean size), with a mean error of +9.3. The other methods' average misses were: PBE0-D3(BJ) 10.0, r²SCAN-D4 10.1, LC-ωPBE-D3(BJ) 10.4, CCSD(T) 9.1 (on 188). Between like-charged cases that differ only in the ion or the ligand, the 2741 changes were off by 121% of their measured mean size, and 93% of the 1754 of a power of ten or more had the right sign. Within one oxidation state, the 2708 changes were off by 120% of their measured mean size, and 93% of the 1736 of a power of ten or more had the right sign. The check of ωB97M-V, whose marks were 2 powers of ten, 50% and 85%, was missed. For the 270 with a ligand that we class, like this one, as binding by one donor, the mean error was +6.9, with a standard deviation of 5.1. For the 7 with this ion, the mean error was +16.2, with a standard deviation of 8.6. Too few have this case's charges or this ligand to give an error for those.", "log₁₀ K of binding": {"ωB97M-V": 2.2, "PBE0-D3(BJ)": 2.5, "r²SCAN-D4": 1.5, "LC-ωPBE-D3(BJ)": 3.6, "CCSD(T)": 2.2}, "agreement": "The 5 methods agree in sign, and span 2.1, or 95% of ωB97M-V's value. They share the structures and the model of the water, whose errors aren't in that spread.", "in_another_continuum": {"ωB97M-V in C-PCM": 5.4}}], "free_energy's_parts_kJ_per_mol": {"ωB97M-V energy in a vacuum": -194.6, "ωB97M-V SMD solvation": 167.1, "B3LYP-D4 nuclear motion, with spin and symmetry": 14.9, "total with no outer waters": -12.6, "ωB97M-V change to the model with outer waters": -22.0, "total with 12 outer waters": -34.6}, "species": [{"species": "[Ga(H₂O)₆]³⁺", "spin": "singlet", "coordination_number": 6, "shape": "octahedral", "bonds_to_the_centre": [{"donor": "H₂O", "B3LYP-D4_lengths_Å": [1.991, 1.992, 1.993, 1.997, 1.997, 1.997], "ωB97M-V_bond_orders": [0.4, 0.4, 0.4, 0.41, 0.41, 0.41]}], "ωB97M-V_charges_e": {"Ga": 1.45, "H₂O, on average": 0.26}, "most_positive_proton": {"on": "O", "ωB97M-V_charge_e": 0.459, "B3LYP-D4_bond_length_Å": 0.974}, "ωB97M-V_levels_eV": {"highest filled": -13.334, "lowest empty": 0.024}, "ωB97M-V_dipole_D": 5.44, "ωB97M-V_SMD_solvation_energy_kJ_per_mol": -2002.0, "CCSD_T1_diagnostic": 0.0099, "B3LYP-D4_zero_point_energy_kJ_per_mol": 399.4, "symmetry_number": 24, "searched": {"relaxations by the learned potential": 264, "constitutions ranked by DFT": 7, "forms that DFT began to relax": 4}, "its_clusters_with_outer_waters": [{"hydrogen_bonds_given_to_the_outer_waters": 12, "hydrogen_bonds_taken_from_them": 1, "ωB97M-V_charge_on_them_e": 1.03, "B3LYP-D4_bonds_to_the_centre_Å": {"H₂O": [1.981, 1.985, 1.989, 1.994, 2.031, 2.034]}, "ωB97M-V_chemical_potential_less_that_with_no_outer_waters_kJ_per_mol": -91.6}, {"hydrogen_bonds_given_to_the_outer_waters": 12, "hydrogen_bonds_taken_from_them": 2, "ωB97M-V_charge_on_them_e": 1.04, "B3LYP-D4_bonds_to_the_centre_Å": {"H₂O": [1.981, 1.982, 1.991, 1.997, 2.013, 2.026]}, "ωB97M-V_chemical_potential_less_that_with_no_outer_waters_kJ_per_mol": -92.7}, {"hydrogen_bonds_given_to_the_outer_waters": 12, "hydrogen_bonds_taken_from_them": 1, "ωB97M-V_charge_on_them_e": 1.04, "B3LYP-D4_bonds_to_the_centre_Å": {"H₂O": [1.988, 1.988, 1.991, 1.993, 2.008, 2.031]}, "ωB97M-V_chemical_potential_less_that_with_no_outer_waters_kJ_per_mol": -103.5}]}, {"species": "C₃H₃NS", "spin": "singlet", "ωB97M-V_most_negative_donor's_charge_e": -0.42, "ωB97M-V_levels_eV": {"highest filled": -9.382, "lowest empty": 1.013}, "ωB97M-V_dipole_D": 2.37, "ωB97M-V_SMD_solvation_energy_kJ_per_mol": -18.1, "CCSD_T1_diagnostic": 0.0145, "B3LYP-D4_zero_point_energy_kJ_per_mol": 144.3, "symmetry_number": 1, "searched": {"relaxations by the learned potential": 88, "constitutions ranked by DFT": 1, "forms that DFT began to relax": 1}, "its_clusters_with_outer_waters": [{"hydrogen_bonds_given_to_the_outer_waters": 0, "hydrogen_bonds_taken_from_them": 2, "ωB97M-V_charge_on_them_e": -0.11, "ωB97M-V_chemical_potential_less_that_with_no_outer_waters_kJ_per_mol": 28.2}, {"hydrogen_bonds_given_to_the_outer_waters": 0, "hydrogen_bonds_taken_from_them": 1, "ωB97M-V_charge_on_them_e": -0.1, "ωB97M-V_chemical_potential_less_that_with_no_outer_waters_kJ_per_mol": 24.1}, {"hydrogen_bonds_given_to_the_outer_waters": 0, "hydrogen_bonds_taken_from_them": 1, "ωB97M-V_charge_on_them_e": -0.09, "ωB97M-V_chemical_potential_less_that_with_no_outer_waters_kJ_per_mol": 25.8}]}, {"species": "[Ga(C₃H₃NS)(H₂O)₅]³⁺", "spin": "singlet", "coordination_number": 6, "shape": "octahedral", "opposite_each_other": ["H₂O and H₂O", "H₂O and H₂O", "H₂O and ring N of C₃H₃NS"], "bonds_to_the_centre": [{"donor": "ring N of C₃H₃NS", "B3LYP-D4_lengths_Å": [2.01], "ωB97M-V_bond_orders": [0.47]}, {"donor": "H₂O", "B3LYP-D4_lengths_Å": [2.009, 2.011, 2.014, 2.016, 2.022], "ωB97M-V_bond_orders": [0.4, 0.39, 0.39, 0.4, 0.39]}], "ωB97M-V_charges_e": {"Ga": 1.39, "C₃H₃NS": 0.35, "H₂O, on average": 0.25}, "most_positive_proton": {"on": "O", "ωB97M-V_charge_e": 0.458, "B3LYP-D4_bond_length_Å": 0.974}, "ωB97M-V_levels_eV": {"highest filled": -10.218, "lowest empty": 0.122}, "ωB97M-V_dipole_D": 16.72, "ωB97M-V_SMD_solvation_energy_kJ_per_mol": -1822.2, "CCSD_T1_diagnostic": 0.0119, "B3LYP-D4_zero_point_energy_kJ_per_mol": 483.6, "symmetry_number": 4, "searched": {"relaxations by the learned potential": 132, "constitutions ranked by DFT": 3, "forms that DFT began to relax": 7}, "B3LYP-D4_harmonic_wavenumbers_cm⁻¹": "35 67 80 92 102 111 131 140 151 159 165 181 198 203 205 234 237 247 337 359 406 412 422 464 473 476 481 491 505 630 649 735 743 746 753 758 765 810 834 898 922 944 1086 1136 1270 1363 1443 1566 1584 1588 1597 1601 1604 3258 3262 3273 3708 3708 3710 3711 3716 3781 3783 3783 3783 3784", "B3LYP-D4_atoms_Å": "Ga 0.000 0.000 0.000; C 3.089 2.604 -1.223; C 2.055 2.152 -0.459; N 1.520 0.956 -0.904; C 2.130 0.501 -1.987; S 3.384 1.509 -2.517; H 3.682 3.508 -1.092; H 1.643 2.634 0.425; H 1.858 -0.427 -2.489; O -1.530 -0.967 0.900; O 0.738 -1.808 -0.493; O -1.081 -0.064 -1.692; O -0.880 1.728 0.534; O 1.002 0.009 1.749; H -2.001 -0.492 1.608; H -1.354 -1.867 1.230; H 0.149 -2.404 -0.990; H 1.128 -2.330 0.230; H -2.017 -0.315 -1.599; H -1.051 0.703 -2.292; H -0.913 1.935 1.485; H -1.769 1.895 0.175; H 1.965 -0.139 1.732; H 0.645 -0.548 2.464", "its_clusters_with_outer_waters": [{"hydrogen_bonds_given_to_the_outer_waters": 10, "hydrogen_bonds_taken_from_them": 0, "ωB97M-V_charge_on_them_e": 0.93, "B3LYP-D4_bonds_to_the_centre_Å": {"ring N of C₃H₃NS": [2.063], "H₂O": [1.983, 1.995, 1.999, 2.006, 2.007]}, "ωB97M-V_chemical_potential_less_that_with_no_outer_waters_kJ_per_mol": -100.9}], "the_first_cluster's_B3LYP-D4_atoms_Å": "Ga 0.000 0.000 0.000; C 3.114 2.697 -1.159; C 2.139 2.165 -0.366; N 1.488 1.086 -0.928; C 1.949 0.792 -2.128; S 3.205 1.819 -2.636; H 3.769 3.542 -0.955; H 1.852 2.510 0.625; H 1.572 -0.028 -2.739; O -1.449 -0.989 0.973; O 0.730 -1.697 -0.753; O -1.101 0.225 -1.634; O -0.674 1.662 0.882; O 1.231 -0.227 1.570; H -2.356 -0.578 0.911; H -1.562 -1.967 0.821; H 0.310 -2.082 -1.581; H 0.863 -2.436 -0.102; H -1.962 -0.291 -1.699; H -1.317 1.138 -1.962; H -0.762 1.553 1.872; H -1.539 2.038 0.553; H 2.159 -0.483 1.298; H 0.938 -0.887 2.250; O 3.661 -0.819 0.684; H 3.552 -1.353 -0.119; H 4.230 -1.351 1.261; O -2.153 2.481 -2.609; H -1.744 3.172 -3.151; H -2.824 2.018 -3.178; O -3.855 0.118 0.632; H -3.691 1.073 0.442; H -4.550 0.081 1.307; O -4.006 0.926 -3.807; H -3.866 0.162 -3.198; H -3.797 0.589 -4.691; O -3.434 -0.956 -1.868; H -3.796 -0.724 -0.985; H -3.305 -1.934 -1.884; O 0.545 -2.123 3.352; H -0.388 -2.197 3.613; H 1.050 -2.155 4.180; O -2.695 -3.576 -1.882; H -3.209 -4.350 -2.158; H -2.399 -3.746 -0.953; O 0.938 -3.656 1.081; H 1.625 -4.339 1.089; H 0.941 -3.235 1.971; O -1.733 -3.645 0.648; H -0.786 -3.884 0.793; H -2.231 -4.073 1.362; O -0.331 -2.707 -2.938; H 0.200 -3.443 -3.279; H -1.192 -3.109 -2.664; O -2.984 2.613 -0.048; H -3.299 3.472 0.270; H -2.773 2.721 -1.010; O -0.821 1.284 3.519; H -0.530 0.370 3.674; H -1.725 1.316 3.868"}], "run_times": ["a search by a learned potential (OrbMol-v2, with a cheap continuum), with single points by B3LYP-D4 in C-PCM water in PySCF, 3 runs (3 to 22 atoms): 18 to 231 s each on 8 vCPUs (AMD EPYC, Intel Xeon).", "relaxation of the likeliest forms by B3LYP-D4 in C-PCM water, in PySCF, 2 runs (19 to 24 atoms): 287 to 755 s each on 8 vCPUs (AMD EPYC).", "a search by a learned potential (OrbMol-v2, with a cheap continuum), with single points and forces by B3LYP-D4 in C-PCM water in PySCF, 2 runs (22 to 24 atoms): 124 to 346 s each on 8 vCPUs (AMD EPYC, Intel Xeon).", "relaxation of the likeliest forms by B3LYP-D4 in C-PCM water, in PySCF, 2 runs (3 to 8 atoms): 17 to 32 s each on 4 vCPUs (AMD EPYC).", "vibrations by B3LYP-D4 in C-PCM water, in PySCF, 2 runs (3 to 8 atoms): 5 to 63 s each on 4 vCPUs (AMD EPYC).", "def2-TZVPD single points in PySCF, in four functionals in SMD water, and in ωB97M-V also in C-PCM and a vacuum, 9 runs (3 to 24 atoms): 11 to 890 s each on 4 vCPUs (AMD EPYC, Intel Xeon).", "vibrations by B3LYP-D4 in C-PCM water, in PySCF, 2 runs (19 to 24 atoms): 291 to 696 s each on 16 vCPUs (AMD EPYC, Intel Xeon).", "a search of outer waters by a learned potential (OrbMol-v2, with a cheap continuum), 7 runs (44 to 60 atoms): 715 to 1,372 s each on 32 vCPUs (AMD EPYC, Intel Xeon).", "relaxation with outer waters by B3LYP-D4 in C-PCM water, in PySCF, 7 runs (44 to 60 atoms): 429 to 1,336 s each on 16 vCPUs (AMD EPYC, Intel Xeon).", "vibrations with outer waters by B3LYP-D4 in C-PCM water, in PySCF, 12 runs (44 to 60 atoms): 1,244 to 2,632 s each on 32 vCPUs (AMD EPYC, Intel Xeon).", "def2-TZVPD single points in PySCF, in three functionals in SMD water, 6 runs (44 to 55 atoms): 458 to 1,044 s each on 16 vCPUs (AMD EPYC, Intel Xeon).", "def2-TZVPD single points in PySCF, in three functionals in SMD water (60 atoms): 1,117 s on 32 vCPUs (AMD EPYC)."]}